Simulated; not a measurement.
{"formula": "GeSi", "crystal": "ordered SiGe", "space_group": "F-43m", "property": "how much a point defect lowers the lattice thermal conductivity", "of": {"defect": "Fe between the atoms", "charge": 0, "unpaired_electrons": 2, "masses_amu": {"Fe": 55.8}, "1e20_per_cm3_as_percent_of_the_atoms": 0.21}, "series": ["Defects between the atoms in ordered SiGe, at a charge of 0, as scatterers of heat", "Fe between the atoms in ordered SiGe, at each charge, as a scatterer of heat", "Fe between the atoms in different crystals, at a charge of 0, as a scatterer of heat"], "method": {"programs": "VASP 6.6.1 for the forces, phono3py 4.13 for three-phonon scattering and the Boltzmann equation, FourPhonon 1.3 for four-phonon scattering, and our own scripts for the sum over the three lowest branches, isotope scattering (by Tamura's formula), relaxations, force constants and T-matrix", "steps": ["The defect's spin and starting structure were taken from a separate search of ours in VASP, among several structures. By that search's energies in r²SCAN, set against HSE06's band edges, this is its stable charge for Fermi levels from 0.33 to 1.09 eV above the valence-band top, in a gap of 1.09 eV.", "It was relaxed in r²SCAN in supercells of 64 and 216 sites, and from r²SCAN's structure in HSE06 and in PBEsol in 64, each at that method's own lattice constants, with its spin held. Since one k-point can distort a defect in the small supercell, r²SCAN relaxed it there with 4 symmetric ones, and the force that one alone then leaves was taken out of the other two methods' relaxations. Its distances and stretching constants are given for the large supercell in r²SCAN, and for the small one in the other two. ", "In each of those, force constants were calculated for the guest and its first neighbours, and for any far-moved or spin-bearing atoms and their neighbours, by moves of ±0.02 Å, with symmetry used for equivalent atoms. HSE06 and PBEsol take the change from the small supercell to the large one from r²SCAN. Further out, to about 11 Å, the change in the force constants comes from the defect's strain and the pure crystal's third-order constants.", "Each phonon's rate of scattering is the T-matrix's, which holds to all orders for one defect in an endless crystal (after Mingo and others, 2010). It's averaged over the defect's orientations, multiplied by the concentration, and added to the phonon's other rates. A rate that is given for a frequency is a weighted mean over the phonons within about 12% of it, each scaled to it as the fourth power (or within about 20% and as the square, for the pure crystal's). So near a sharp resonance it can be far from the rate at that very frequency. Mass and bonds interfere, so their separate parts don't add up to the whole. A resonance here is a frequency at which one scattering channel's phase shift rises through an odd multiple of π/2, where that channel scatters as strongly as it can. It may be sharp or very broad, and is counted only if the shift goes on by at least 0.1π before it falls back. The shifts are found with the crystal's spectrum smoothed over about 0.2% of its highest frequency, so a resonance that needs a sharper feature of that spectrum, such as a flat band's edge, isn't counted. In 200 tests on coarser grids of frequencies and wavevectors, 96% gave the same result within 3%. In the others the lowest resonance moved by up to 60%, or was found on only one grid.", "The pure crystal was relaxed in each method, at 0 K and with no thermal expansion. HSE06's was relaxed in r²SCAN with the hybrid's change in the forces and stress added, as found in a supercell of 64 atoms.", "Its harmonic force constants come from moving each atom by ±0.02 Å, in r²SCAN in a supercell of 216 atoms. HSE06's and PBEsol's are those, plus the method's own difference from r²SCAN in 64 atoms. Each supercell has one k-point, away from Γ, and a cutoff of 420 eV. The host's Ge has its d shell in the PAW core. The dipoles' long-range part has VASP's Born charges in PBEsol, and the electronic permittivity in r²SCAN from our DFT code.", "Its third- and fourth-order constants were fitted to the forces in small, randomly shaken supercells, in r²SCAN and in PBEsol. HSE06 has no fit of its own. It takes r²SCAN's, with the third order multiplied by 1.01, the ratio of the two methods' cubic forces in one shaken supercell.", "The conductivity is the lattice's alone, with three-phonon, four-phonon and natural isotope scattering, and is a mean over directions unless one is named. Relaxation times were summed over a mesh of 29,791 wavevectors, except in the three lowest branches, which our own script summed over 6,000 distinct ones that crowd towards Γ. There the three- and four-phonon rates are interpolated, with the three-phonon ones near Γ calculated on meshes two and four times as fine. For longer waves than were calculated, both are taken to fall as the square of the frequency. What the full solution of the Boltzmann equation adds to the relaxation times' result was taken from a mesh of 9,261 wavevectors, and the tunnelling between branches was added."], "known_error": "This method missed our pass mark against measurements at 300 K. For 11 impurities that give few free carriers, r²SCAN's added thermal resistivity is typically off by a factor of 1.6, either way, where the mark was 1.5. The worst three are off by 2.5 to 3, and the conductivity itself typically by 22%. Of 21 pairs of their samples that differ clearly, 15 are in the right order. A twelfth impurity gave no result. No interstitial is in that check. The change in the force constants is cut off beyond the nearest atoms, in every method alike. Against r²SCAN's own forces for a frozen sound wave, on ten dopants, that put the bonds' part of the scattering off by about 10% in the middle of the acoustic band, and by a typical factor of 1.5 (2.7 at worst) at the lowest frequencies tested, either way. Against published calculations of 12 defects, r²SCAN's added resistivity is within 40% for nine. For three shallow dopants it's about two to four times smaller than theirs, which we haven't explained."}, "results": {"r²SCAN": {"mean_conductivity_at_300_K_W_per_m_K": {"pure": 128, "1e17 per cm³": 128, "1e18 per cm³": 127, "1e19 per cm³": 117, "1e20 per cm³": 74.5, "1e21 per cm³": 30.4}, "defects_per_cm3_that_lower_it_by": {"a tenth": 1.2e+19, "half": 1.6e+20}, "with_1e20_defects_per_cm3": {"fall_at_300_K_percent": 42, "added_thermal_resistivity_at_300_K_m_K_per_kW": 5.6, "conductivity_at_300_K_with_part_of_the_scattering_W_per_m_K": {"the change of the bonds alone, as if the guest had no mass": 97.7}, "other_conductivities_W_per_m_K": {"at 200 K": {"pure": 194, "with_defects": 106}, "at 400 K": {"pure": 95.0, "with_defects": 59.2}, "at 600 K": {"pure": 61.1, "with_defects": 42.5}, "with boundaries that limit free paths to 20 nm, at 300 K": {"pure": 10.5, "with_defects": 8.76}, "with boundaries that limit free paths to 100 nm, at 300 K": {"pure": 29.5, "with_defects": 20.3}, "with boundaries that limit free paths to 1000 nm, at 300 K": {"pure": 73.1, "with_defects": 41.6}}, "below_which_half_of_the_heat_is_carried_by_relaxation_times_at_300_K": {"frequency_THz": {"pure": 2.1}, "free_path_nm": {"pure": 780}}, "mean_scattering_rates_of_phonons_at_300_K_per_ns": {"0.5 THz": {"by_the_defects": 0.007, "by_their_bonds_alone": 0.0011, "in_the_pure_crystal": 0.74}, "1 THz": {"by_the_defects": 0.13, "by_their_bonds_alone": 0.021, "in_the_pure_crystal": 1.9}, "1.5 THz": {"by_the_defects": 0.86, "by_their_bonds_alone": 0.16, "in_the_pure_crystal": 2.6}, "2 THz": {"by_the_defects": 4.1, "by_their_bonds_alone": 1.1, "in_the_pure_crystal": 4.0}, "3 THz": {"by_the_defects": 33, "by_their_bonds_alone": 24, "in_the_pure_crystal": 22}, "4 THz": {"by_the_defects": 31, "by_their_bonds_alone": 22, "in_the_pure_crystal": 33}}}, "lowest_resonance": {"frequency_THz": 4.7}, "the_guest's_neighbours": [{"to": "4 Si", "distance_Å": 2.41, "stretching_constant_eV_per_Å2": 2.6}, {"to": "6 Ge", "distance_Å": 2.81, "stretching_constant_eV_per_Å2": 1.1}], "principal_stiffnesses_against_moving_that_atom_alone_eV_per_Å2": {"Fe": [4.9, 4.9, 4.9]}}, "HSE06": {"mean_conductivity_at_300_K_W_per_m_K": {"pure": 133, "1e17 per cm³": 133, "1e18 per cm³": 132, "1e19 per cm³": 121, "1e20 per cm³": 76.1, "1e21 per cm³": 31.7}, "defects_per_cm3_that_lower_it_by": {"a tenth": 1.1e+19, "half": 1.5e+20}, "with_1e20_defects_per_cm3": {"fall_at_300_K_percent": 43, "added_thermal_resistivity_at_300_K_m_K_per_kW": 5.6, "conductivity_at_300_K_with_part_of_the_scattering_W_per_m_K": {"the change of the bonds alone, as if the guest had no mass": 100}, "other_conductivities_W_per_m_K": {"at 200 K": {"pure": 203, "with_defects": 109}, "at 400 K": {"pure": 99.5, "with_defects": 60.5}, "at 600 K": {"pure": 64.4, "with_defects": 43.6}, "with boundaries that limit free paths to 20 nm, at 300 K": {"pure": 10.7, "with_defects": 8.85}, "with boundaries that limit free paths to 100 nm, at 300 K": {"pure": 30.5, "with_defects": 20.2}, "with boundaries that limit free paths to 1000 nm, at 300 K": {"pure": 75.5, "with_defects": 41.4}}, "below_which_half_of_the_heat_is_carried_by_relaxation_times_at_300_K": {"frequency_THz": {"pure": 2.2}, "free_path_nm": {"pure": 810}}, "mean_scattering_rates_of_phonons_at_300_K_per_ns": {"0.5 THz": {"by_the_defects": 0.0071, "by_their_bonds_alone": 0.0014, "in_the_pure_crystal": 0.68}, "1 THz": {"by_the_defects": 0.13, "by_their_bonds_alone": 0.025, "in_the_pure_crystal": 1.9}, "1.5 THz": {"by_the_defects": 0.88, "by_their_bonds_alone": 0.18, "in_the_pure_crystal": 2.6}, "2 THz": {"by_the_defects": 4.2, "by_their_bonds_alone": 1.2, "in_the_pure_crystal": 3.8}, "3 THz": {"by_the_defects": 34, "by_their_bonds_alone": 25, "in_the_pure_crystal": 22}, "4 THz": {"by_the_defects": 36, "by_their_bonds_alone": 24, "in_the_pure_crystal": 30}}}, "lowest_resonance": {"frequency_THz": 4.7}, "the_guest's_neighbours": [{"to": "4 Si", "distance_Å": 2.42, "stretching_constant_eV_per_Å2": 2.4}, {"to": "6 Ge", "distance_Å": 2.8, "stretching_constant_eV_per_Å2": 1.3}], "principal_stiffnesses_against_moving_that_atom_alone_eV_per_Å2": {"Fe": [4.8, 4.8, 4.8]}}, "PBEsol": {"mean_conductivity_at_300_K_W_per_m_K": {"pure": 107, "1e17 per cm³": 107, "1e18 per cm³": 106, "1e19 per cm³": 98.4, "1e20 per cm³": 64.5, "1e21 per cm³": 27.7}, "defects_per_cm3_that_lower_it_by": {"a tenth": 1.2e+19, "half": 1.8e+20}, "with_1e20_defects_per_cm3": {"fall_at_300_K_percent": 40, "added_thermal_resistivity_at_300_K_m_K_per_kW": 6.2, "conductivity_at_300_K_with_part_of_the_scattering_W_per_m_K": {"the change of the bonds alone, as if the guest had no mass": 80.2}, "other_conductivities_W_per_m_K": {"at 200 K": {"pure": 168, "with_defects": 93.2}, "at 400 K": {"pure": 77.5, "with_defects": 50.3}, "at 600 K": {"pure": 48.1, "with_defects": 35.0}, "with boundaries that limit free paths to 20 nm, at 300 K": {"pure": 9.7, "with_defects": 8.08}, "with boundaries that limit free paths to 100 nm, at 300 K": {"pure": 26.1, "with_defects": 18.0}, "with boundaries that limit free paths to 1000 nm, at 300 K": {"pure": 61.0, "with_defects": 35.6}}, "below_which_half_of_the_heat_is_carried_by_relaxation_times_at_300_K": {"frequency_THz": {"pure": 1.9}, "free_path_nm": {"pure": 840}}, "mean_scattering_rates_of_phonons_at_300_K_per_ns": {"0.5 THz": {"by_the_defects": 0.0097, "by_their_bonds_alone": 0.0023, "in_the_pure_crystal": 0.9}, "1 THz": {"by_the_defects": 0.18, "by_their_bonds_alone": 0.042, "in_the_pure_crystal": 2.1}, "1.5 THz": {"by_the_defects": 1.3, "by_their_bonds_alone": 0.34, "in_the_pure_crystal": 2.7}, "2 THz": {"by_the_defects": 9.4, "by_their_bonds_alone": 5.4, "in_the_pure_crystal": 7.5}, "3 THz": {"by_the_defects": 37, "by_their_bonds_alone": 36, "in_the_pure_crystal": 34}, "4 THz": {"by_the_defects": 43, "by_their_bonds_alone": 31, "in_the_pure_crystal": 35}}}, "lowest_resonance": {"frequency_THz": 4.4}, "the_guest's_neighbours": [{"to": "4 Si", "distance_Å": 2.41, "stretching_constant_eV_per_Å2": 2.6}, {"to": "6 Ge", "distance_Å": 2.8, "stretching_constant_eV_per_Å2": 1.0}], "principal_stiffnesses_against_moving_that_atom_alone_eV_per_Å2": {"Fe": [4.5, 4.5, 4.5]}}}, "agreement": "At 300 K, 1e20 of these defects per cm³ lower the mean conductivity by 42% in r²SCAN, 43% in HSE06 and 40% in PBEsol. So the methods agree closely on the added resistivity, whose largest value is 1.10 times the smallest. The lowest resonance is at 4.7 THz in r²SCAN, 4.7 THz in HSE06 and 4.4 THz in PBEsol.", "structure": {"host": {"cell_in_Å": {"r²SCAN": {"a": 5.553}, "HSE06": {"a": 5.546}, "PBEsol": {"a": 5.56}}, "sites_in_r²SCAN": [["Ge", "4a", 0.0, 0.0, 0.0], ["Si", "4c", 0.25, 0.25, 0.25]], "starting_structure": "a calculated one from the Materials Project"}, "the_guest's_place_in_r²SCAN_as_fractions_of_the_cell": [0.0, 0.0, 0.5], "nearby_atoms_in_r²SCAN_in_Å_from_the_guest_with_x_along_a_and_y_in_the_plane_of_a_and_b": [["Fe", 0.0, 0.0, 0.0], ["Si", -1.39, 1.39, 1.39], ["Si", 1.39, -1.39, 1.39], ["Si", -1.39, -1.39, -1.39], ["Si", 1.39, 1.39, -1.39], ["Ge", 0.0, 0.0, 2.81], ["Ge", -2.81, 0.0, 0.0], ["Ge", 0.0, 2.81, 0.0], ["Ge", 0.0, -2.81, 0.0], ["Ge", 2.81, 0.0, 0.0], ["Ge", 0.0, 0.0, -2.81]]}, "notes": {"on all the methods": ["These values are for this defect alone, spread at random, with no clusters or precipitates. The higher concentrations may be far more than the crystal can dissolve.", "Scattering by the defect's spin, or by its hopping between equivalent distortions, is left out.", "Spin–orbit coupling is left out.", "In r²SCAN, the added resistivity at 1e20 per cm³ changes by 1% without the finest mesh of wavevectors, by relaxation times.", "In the small supercell, one k-point leaves a force of up to 0.14 eV/Å in r²SCAN on the structure that was relaxed with several. So the defect feels its periodic images strongly there, and the other methods' differences from r²SCAN are less sure.", "The real material's atoms are disordered, which scatters phonons strongly. This ordered model conducts much better, so a defect lowers its conductivity by a larger share.", "The pure crystal's own force constants and scattering rates were calculated once beforehand, in 105 core-hours, which the runs below leave out."], "on r²SCAN": ["Left free, it lost some of the symmetry of r²SCAN's structure in the small supercell, but gained under 1 meV by that. The single k-point lacks that symmetry too and is the likely cause, so it was relaxed again with the symmetry held, and that is the structure used."]}, "run_times": ["r²SCAN relaxation in VASP, 3 runs (65 to 217 atoms): 779 to 1,538 s each on 32 vCPUs (AMD EPYC, Intel Xeon).", "r²SCAN relaxation in VASP (65 atoms): 107 s on 16 vCPUs (Intel Xeon).", "r²SCAN force constants in VASP (65 atoms): 1,281 s on 16 vCPUs (AMD EPYC).", "the change in the force constants, and the supercell's stability, 4 runs: 2 to 3 s each on 4 vCPUs (AMD EPYC, Intel Xeon).", "r²SCAN force constants in VASP, 3 runs (217 atoms): 3,334 to 5,467 s each on 32 vCPUs (AMD EPYC).", "the T-matrix, and the Boltzmann equation in phono3py, 3 runs: 266 to 373 s each on 16 vCPUs (AMD EPYC, Intel Xeon).", "the scattering's phase shifts, for any resonances, 3 runs: 56 to 86 s each on 16 vCPUs (AMD EPYC).", "HSE06 relaxation in VASP (65 atoms): 882 s on 16 vCPUs (AMD EPYC).", "HSE06 single point, with the orbitals' phases, in VASP (65 atoms): 809 s on 16 vCPUs (AMD EPYC).", "HSE06 force constants in VASP, 3 runs (65 atoms): 1,410 to 2,352 s each on 16 vCPUs (AMD EPYC, Intel Xeon).", "PBEsol relaxation in VASP (65 atoms): 153 s on 16 vCPUs (Intel Xeon).", "PBEsol force constants in VASP (65 atoms): 425 s on 16 vCPUs (Intel Xeon)."]}